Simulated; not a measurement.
{"formula": "Ti2Sn3O10", "space_group": "Cmm2", "property": "band gap", "method": {"name": "HSE06, without phonons or spin–orbit coupling, but for the values that name the coupling", "program": "dft", "known_error": "In our tests on 25 oxides of early transition metals to which it gave 2 to 4 eV, HSE06 missed the measured gap, mostly an edge of absorption, by 0.4 eV on average, and was usually too wide."}, "notes": ["The change that spin–orbit coupling makes to the gap is from HSE06 made self-consistent with it."], "values": {"band_gap_eV": 3.59, "gap_type": "direct", "valence_top_at": "Γ", "conduction_bottom_at": "Γ", "least_direct_gap_eV": 3.59, "band_gap_with_spin_orbit_eV": 3.6, "least_direct_gap_with_spin_orbit_eV": 3.6}, "structure": {"cell": {"a": 6.634, "b": 6.643, "c": 15.552}, "sites": [["Ti", "2a", 0, 0, 0], ["Ti", "2a", 0, 0, 0.1942], ["Ti", "2a", 0, 0, 0.5923], ["Ti", "2b", 0, 0.5, 0.4989], ["Sn", "2a", 0, 0, 0.3975], ["Sn", "2a", 0, 0, 0.7962], ["Sn", "2b", 0, 0.5, 0.0977], ["Sn", "2b", 0, 0.5, 0.2973], ["Sn", "2b", 0, 0.5, 0.692], ["Sn", "2b", 0, 0.5, 0.8984], ["O", "4d", 0.297, 0, 0.1965], ["O", "4d", 0.2971, 0, 0.9987], ["O", "4d", 0.3008, 0, 0.5899], ["O", "4d", 0.3058, 0, 0.7954], ["O", "4d", 0.3085, 0, 0.4012], ["O", "4e", 0, 0.1869, 0.0973], ["O", "4e", 0, 0.1912, 0.2928], ["O", "4e", 0, 0.191, 0.6906], ["O", "4e", 0, 0.1909, 0.9018], ["O", "4e", 0, 0.1989, 0.5008]], "relaxed_in": "r²SCAN", "starting_structure": "a calculated one from the Materials Project"}, "ground_state": {"method": "r²SCAN", "program": "dft", "energy_above_hull_meV_per_atom": 32, "band_gap_eV": 2.34, "band_gap_with_spin_orbit_eV": 2.34, "magnetic_order": "none"}, "run_times": {"this_property": ["HSE06 single point with band energies (30 atoms, 36 k-points, bands at 4 k-points): 1.7 min on 16 vCPUs (AMD EPYC).", "HSE06 single point (30 atoms, 16 k-points): 25 s on 16 vCPUs (AMD EPYC).", "HSE06+SOC single point (30 atoms, 16 k-points): 2.4 min on 16 vCPUs (AMD EPYC).", "Together these used 72 vCPU-minutes."]}}